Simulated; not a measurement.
{"property": "capture of carriers at a defect's level", "host": "crystalline InGaZnO₄, with Ga and Zn ordered in rows", "formula": "InGaZnO4", "space_group": "P2/m", "defect": "Al on a site of Ga next to a vacancy of In", "symbol": "Al_Ga–v_In", "level": "(0/-1)", "lies_on": "site 2 of In's 2 kinds (6 O at a mean 2.19 Å in the crystal)", "method": "Every value is calculated by DFT, and not measured, in our plane-wave PAW DFT code. Each is under its method's name: the screened hybrid HSE06; DD-r²SCAN, which is r²SCAN with a share of 1/ε∞ = 0.247 of unscreened exact exchange; the middle-range hybrid HISS; or plain r²SCAN, whose gap is too narrow. The cell has 168 sites, on r²SCAN's lattice, with one mean-value k-point and smooth cutoffs centred on 510 eV (HSE06 and HISS) and 540 eV (DD-r²SCAN and r²SCAN). Each charge's start came from a search of many sites, shapes and spins in r²SCAN and HSE06, on an earlier build. HSE06 relaxed those starts. To find two states that a downhill path joins, one charge's structure is then given the other charge and relaxed. Each method relaxed both states at those spins, and followed each along the line through the minima, with closed shells kept unpolarised. Lower electronic states were searched for at both minima's structures, and not at the other points. The points take a looser SCF tolerance than the default, which moved a test's energy by under 0.2 meV. Where the carrier leaves its orbital on the defect, the difference of the two curves is extended as a straight line. Levels have Kumagai and Oba's correction (Phys. Rev. B 89, 195205), and count from that method's own band edges. The ions beyond the cell are added, as a second vibration that a point charge displaces, to the relaxation energies, Huang–Rhys factors, light, barriers and cross-sections. Cross-sections follow Alkauskas, Yan and Van de Walle (Phys. Rev. B 90, 075202), on each method's anharmonic curves. All take HSE06's electron–phonon coupling with the bands within 26 meV of the edge, uncorrected for the cell's charge, and a point charge's Sommerfeld factor at HSE06's harmonic mean mass. That analysis is by our own code. There is no spin–orbit coupling, dispersion term, vibrational entropy or narrowing of the gap by vibrations.", "lab_check": {"result": "This kind missed most of the marks that were set before it was compared with measurements. Only its levels passed. The figures are HSE06's, mostly for Si, Ge and GaN, and no gate oxide or silicon nitride was checked.", "levels": "Passed in HSE06 and DD-r²SCAN, and missed in the other two. 55 of 57 were found, and missed by 0.13 eV on average (10% of the gap), and by up to 0.67. DD-r²SCAN's missed by 0.13, HISS's by 0.18 and r²SCAN's by 0.28. Differences within a host missed by 0.14 eV, which is 90% of their mean size, though those over 0.2 eV had the right sign in 93% of pairs. The only three in oxides (Ga₂O₃ and ZnO) were all about 0.4 eV too shallow (34 to 71% of their depth). HSE06's gaps of GaN and AlN are 8% too narrow, and the other hybrids' 5 to 16% too wide. Oxides' gaps may be further off.", "relaxation_energies": "Missed. 20 were too large by 0.17 eV on average (53% of the measured mean), as an offset and not a factor, and the other hybrids' were larger still. In GaN about 0.07 eV of that comes from how the measured ones are defined. Changes within a host were good to 28%, and those over 0.1 eV had the right sign in 96% of pairs. Ten phonon energies were 37% too low, largely as they leave out the ions beyond the cell.", "light": "Missed. All 16 energies were too low, by 0.45 eV on average (17%; DD-r²SCAN's missed by 12% and HISS's by 11%) and by up to 1.3 in ZnO, though changes over 0.2 eV within a host all had the right sign. Ten widths in GaN were within 11% on average, but their order was unreliable.", "cross_sections": "Missed badly. 30 of 44 got a value. The 16 that release under three times their relaxation energy were off by a median factor of 10, and by up to 10⁵. The other 14 were off by a median factor of about 6,000, and by up to 10¹⁰ or more, nearly all too low, as were all 7 at attractive centres.", "barriers": "Missed. The cross-sections' own had a value for only 11, which missed by 0.02 eV on average, or as much as their size. Of the 16 classical barriers on the curves, 8 were under 0.1 eV, and the rest were 0.12 to 2.3 eV. So a high barrier or a small cross-section here doesn't show that the real capture is slow."}, "known_error": "A random sample, of 69 levels of 25 defects, was repeated in HSE06 in a cell about twice as large, at one k-point. In gaps over 2 eV the levels moved by 0.3% of the gap on average, the relaxation energies by 1.5% of their mean and the barriers by 5% of theirs. In narrower gaps those were 1.3%, 7% and 27%, the last mostly in a few cases. Cross-sections typically moved under twofold, but at worst by over 10⁵ (in Ge). By the later, fuller set of those repeats, about one in nine distances between the minima, and one in seven Huang–Rhys factors, moved by 10% or more. Searching 26 crossings in all coordinates changed their barriers by about 20% of their mean, and lowered 5 by over 0.1 eV. In a small cell, VASP's HSE06 repeated 172 sums of the two relaxation energies to 0.3% of their mean in the wider gaps, and to 0.5% in the narrower. In one more it ended in another electronic state, and was 55% higher. A barrier that rests on an extended curve is rough. Searching 61 defects again, with three times the random moves, found a lower state at 7 of their 183 stable charges (4%).", "definitions": "Q is the mass-weighted distance along the straight line from the higher charge's minimum (x = 0) to the lower's (x = 1). A charge's relaxation energy is its energy at the other's structure above its own minimum. Its phonon energy is from the cell's curvature along Q about that minimum, and its Huang–Rhys factor counts the phonons in its relaxation. A barrier on the curves is the least classical energy at which the two states meet, with the carrier at its band's edge. Tunnelling or a crossing off the line can make a real activation energy far lower, and a repulsive centre's field adds to it. Marcus's is (released − λ)²/4λ, for the mean relaxation energy λ, where the two are within twofold. A capture is inverted if it releases more than the final charge's relaxation energy. Light's energies are vertical ones, between the level and that band's edge. They're given where they lie in the gap and both charges keep the carrier on the defect, and don't show that it glows. A width is at half height, for a Gaussian. It takes one vibration along the line for all those in the cell, and so is narrower than they would give wherever soft and stiff ones both take part. A cross-section is for direct capture by many phonons alone, into one final structure, and is the coefficient over √(3kT/m), with the density-of-states mass. It leaves out capture through excited or hydrogen-like states, other vibrations, Auger capture and light, so a real one can be far larger. The carrier is taken to be in its band, though many oxides trap holes by themselves. A host's atom between the sites, with an empty site beside it, has sometimes just swung aside by about 1 Å, with its bonds whole. A small v is a vacancy.", "notes_with_values_in_HSE06_unless_they_name_another_method": ["Some of these results are doubtful; see the notes after them."], "band_gap_eV": {"HSE06": 3.02, "DD-r²SCAN": 4.08, "HISS": 4.04, "r²SCAN": 1.79}, "level_above_valence_band_eV": {"HSE06": 0.72, "DD-r²SCAN": 1.38, "HISS": 1.29}, "distance_between_the_minima_u½Å": {"HSE06": 3.08, "DD-r²SCAN": 3.22, "HISS": 3.36}, "longest_move_of_an_atom_Å": {"HSE06": 0.2, "DD-r²SCAN": 0.22, "HISS": 0.22}, "part_of_each_relaxation_energy_from_ions_beyond_the_cell_eV": 0.26, "states": [{"charge": 0, "net_spin_μB": 1, "structure_in_HSE06": "One Al lies on a 5-fold site of Ga, with 5 O at 1.79 to 1.96 Å. A 6-fold site of In is empty, 3.78 Å from the Al.", "relaxation_is_a_rough_one_from_an_extended_curve_in": "HSE06 and DD-r²SCAN", "relaxation_energy_eV": {"HSE06": 1.06, "DD-r²SCAN": 1.36, "HISS": 1.46}, "phonon_energy_meV": {"HSE06": 29, "DD-r²SCAN": 30, "HISS": 29}, "Huang_Rhys_factor": {"HSE06": 31.0, "DD-r²SCAN": 41.0, "HISS": 44.0}}, {"charge": -1, "net_spin_μB": 2, "structure_in_HSE06": "One Al lies on a 5-fold site of Ga, with 5 O at 1.80 to 2.13 Å. A 6-fold site of In is empty, 3.63 Å from the Al.", "relaxation_energy_eV": {"DD-r²SCAN": 1.45, "HISS": 1.56}, "phonon_energy_meV": {"HSE06": 34, "DD-r²SCAN": 34, "HISS": 34}, "Huang_Rhys_factor": {"HSE06": 32.0, "DD-r²SCAN": 39.0, "HISS": 42.0}}], "electron_capture": {"reaction": "Al_Ga–v_In(0) + e⁻ → Al_Ga–v_In(-1)", "centre": "neutral", "energy_released_eV": {"HSE06": 2.3, "DD-r²SCAN": 2.7, "HISS": 2.76}, "barrier_rests_on_an_extended_curve_in": "HSE06, DD-r²SCAN and HISS", "Marcus's_barrier_eV": {"HSE06": 0.29, "DD-r²SCAN": 0.3, "HISS": 0.26}, "emitted_light_eV": {"HSE06": 1.07, "DD-r²SCAN": 1.25, "HISS": 1.19}, "its_width_at_0_K_eV": {"DD-r²SCAN": 0.52, "HISS": 0.55}, "doubts_on_the_cross_section": "The coupling was taken at a minimum beyond the stretch over which the curves follow one orbital, so it may be another orbital's.", "direct_multiphonon_cross_section_at_300_K_cm²": {"HSE06": 3.5e-18, "DD-r²SCAN": 3.5e-19, "HISS": 1.2e-18}, "its_range_among_the_hybrids_in_decades": 1.0, "in_HSE06": {"coupling_eV_per_u½Å": 0.031, "coupling_taken_at": "Al_Ga–v_In(0)", "Sommerfeld_factor_at_300_K": 1.0, "coefficient_at_300_K_cm³_per_s": 8.1e-11, "cross_section_cm²": {"150 K": 6.6e-19, "450 K": 1.2e-17}, "its_activation_energy_near_300_K_eV": 0.08}}, "hole_capture": {"reaction": "Al_Ga–v_In(-1) + h⁺ → Al_Ga–v_In(0)", "centre": "attractive", "energy_released_eV": {"HSE06": 0.72, "DD-r²SCAN": 1.38, "HISS": 1.29}, "barrier_rests_on_an_extended_curve_in": "HSE06 and DD-r²SCAN", "barrier_on_the_curves_eV": {"HSE06": 0.04, "DD-r²SCAN": 0.0, "HISS": 0.01}, "Marcus's_barrier_eV": {"HSE06": 0.04, "DD-r²SCAN": 0.0, "HISS": 0.01}, "absorbed_light_that_frees_the_carrier_eV": {"HSE06": 1.95, "DD-r²SCAN": 2.84, "HISS": 2.85}, "doubts_on_the_cross_section": "The coupling was taken at a minimum beyond the stretch over which the curves follow one orbital, so it may be another orbital's. A value over 2.1e-14 cm² passes what s-wave scattering allows at 300 K, so it only shows that the capture is very fast.", "direct_multiphonon_cross_section_at_300_K_cm²": {"HSE06": 4.4e-14, "DD-r²SCAN": 1.6e-13, "HISS": 1.3e-13}, "its_range_among_the_hybrids_in_decades": 0.6, "in_HSE06": {"coupling_eV_per_u½Å": 0.016, "coupling_taken_at": "Al_Ga–v_In(0)", "Sommerfeld_factor_at_300_K": 18.0, "coefficient_at_300_K_cm³_per_s": 3.6e-07, "cross_section_cm²": {"150 K": 7e-14, "450 K": 3.4e-14}, "its_activation_energy_near_300_K_eV": -0.02}}, "agreement_between_methods": {"the_level_lies": {"in the gap's lower half": "HSE06, DD-r²SCAN and HISS"}, "the_lower_barrier_on_the_curves_is": {"the hole's": "HSE06, DD-r²SCAN and HISS"}, "the_electron's_capture_is": {"inverted": "HSE06, DD-r²SCAN and HISS"}, "the_hole's_capture_is": {"not inverted": "HSE06 and HISS", "inverted": "DD-r²SCAN"}, "range_of_λ_among_the_hybrids_as_percent_of_its_mean": 27}, "atoms_in_HSE06": {"orbital_that_takes_the_carrier": "By Löwdin's projections at x = 0.5 and one k-point, which can make like atoms differ, it has 75% on O5 (mostly p) and 6% on O2 (mostly p), and 1% on the half of the atoms that is furthest from the defect.", "bonds_and_near_distances_that_change_most_Å_from_0_to_-1": ["O5–In1 2.331 → 2.127", "O4–Al1 1.932 → 2.126", "In2–O5 2.281 → 2.093", "O5–Al1 1.963 → 1.804", "In1–O11 2.194 → 2.304", "O12–In2 2.193 → 2.289", "O9–O5 3.554 → 3.635", "O9–O8 4.758 → 4.817", "O6–O8 3.568 → 3.626"], "shortest_distances_between_a_vacancy's_neighbours_Å": ["O–O 3.06 → 3.11 (2.86 in the perfect crystal)", "O–O 3.09 → 3.11 (2.86 in the perfect crystal)", "O–O 3.11 → 3.11 (2.86 in the perfect crystal)", "O–O 3.17 → 3.17 (2.86 in the perfect crystal)", "O–O 3.19 → 3.20 (2.95 in the perfect crystal)", "O–O 3.26 → 3.26 (2.95 in the perfect crystal)"], "columns": "atom | place at x = 0, in Å from the defect's middle | move to x = 1, in Å | moments at x = 0 and 1, in μB | Bader charges likewise", "nearest_atoms": ["Al1 | 0.01 0.96 -1.63 | 0.00 0.03 0.20 | -0.01 0.00 | 2.57 2.57", "O1 | 1.56 1.86 -1.74 | 0.02 0.00 -0.02 | -0.01 0.00 | -1.47 -1.47", "O2 | 0.07 -0.84 -1.58 | 0.01 0.00 -0.04 | -0.03 0.00 | -1.46 -1.46", "O3 | -1.54 1.89 -1.63 | -0.04 0.01 -0.04 | -0.03 0.00 | -1.46 -1.47", "O4 | 0.02 0.96 -3.56 | 0.00 0.02 0.01 | 0.00 0.00 | -1.43 -1.40", "O5 | 0.01 1.10 0.33 | 0.01 0.07 0.04 | -0.85 0.01 | -0.84 -1.45", "O6 | 1.75 0.07 2.76 | 0.04 0.02 0.01 | 0.87 0.88 | -0.74 -0.73", "O7 | -1.81 -2.00 0.50 | 0.00 0.00 0.00 | 0.88 0.88 | -0.73 -0.73", "O8 | -1.82 0.05 2.81 | -0.02 0.02 0.00 | 0.01 0.01 | -1.31 -1.31", "O9 | 1.80 -1.96 0.46 | 0.02 -0.02 -0.01 | 0.01 0.01 | -1.31 -1.31", "O10 | -0.04 -3.06 2.82 | 0.00 0.01 -0.01 | 0.01 0.01 | -1.31 -1.31", "In1 | -1.70 1.85 1.73 | 0.10 -0.04 -0.13 | -0.01 0.00 | 1.98 1.99", "In2 | 1.68 1.95 1.63 | -0.08 -0.03 -0.12 | 0.00 0.01 | 1.98 1.98", "O11 | -3.34 2.86 2.77 | 0.03 -0.02 -0.03 | 0.00 0.00 | -1.34 -1.34", "O12 | 3.31 2.87 2.77 | -0.03 -0.02 -0.02 | 0.01 0.01 | -1.33 -1.33"]}, "curves_in_HSE06": {"columns": "x | Q in u½Å | the cell's energy in eV above its own minimum, of Al_Ga–v_In(0) | of Al_Ga–v_In(-1). Brackets mark a point that the curve leaves out, as one charge's electrons are changing their state there or before it, and a dash one that wasn't obtained.", "points": ["-1.63 | -5.03 | 2.623 | (4.129)", "-1.21 | -3.74 | 1.411 | (2.839)", "-0.80 | -2.46 | 0.603 | (1.924)", "-0.39 | -1.20 | 0.143 | (1.338)", "0.00 | 0.00 | 0.000 | (0.967)", "0.25 | 0.77 | 0.058 | 0.617", "0.50 | 1.54 | 0.226 | 0.291", "0.75 | 2.31 | 0.474 | 0.076", "1.00 | 3.08 | (0.593) | 0.000", "1.34 | 4.14 | (0.748) | 0.160", "1.65 | 5.10 | (1.192) | 0.622", "1.96 | 6.04 | (1.970) | 1.424", "2.27 | 6.98 | (3.150) | 2.628"]}, "host_crystal": {"primitive_cell_Å": ["6.6346 0.0248 0.0275", "-1.6479 2.8543 0.0000", "1.6985 0.9806 8.6074"], "supercell_matrix": [[-2, -3, 1], [0, 3, -1], [-1, -3, -1]], "nearest_image_Å": 13.2, "means_over_directions_in_r²SCAN": {"optical_permittivity": 4.05, "static_permittivity": 11.9, "mean_longitudinal_optical_phonon_meV": 70}, "masses_of_one_band_and_valley_in_HSE06": {"electron": {"density_of_states": 0.25, "harmonic_mean": 0.25}, "hole": {"density_of_states": 2.1, "harmonic_mean": 1.7}}}, "notes_on_the_results": {"notes_with_values_in_HSE06_unless_they_name_another_method": ["This Al_Ga–v_In(0) lies 0.82 eV above the lowest that was found at that charge, and so is metastable. The level between the two charges' lowest states is at 1.54 eV from the valence band's edge.", "Al_Ga–v_In(0) has opposed moments, and may be a broken-symmetry stand-in for its true spin state.", "Al_Ga–v_In(-1) is never the lowest charge (a negative U), by at least 0.13 eV: 0 and -2 are equal at 1.41 eV from the valence band's edge.", "In HSE06, DD-r²SCAN and HISS Al_Ga–v_In(-1) changes its electronic state on the way to the conduction band, probably as its remaining hole hops to the carrier's atom. Its curve is extended from before that change.", "In r²SCAN a carrier spread over the cell on relaxing, so there are no values."]}, "run_times": ["HSE06 relaxation and search for lower electronic states in our DFT code, 4 runs (167 atoms): 28 to 70 s each on one H100.", "HSE06 in our DFT code: both charges' relaxations, the points of both curves, and the searches for lower electronic states (167 atoms): 421 s on one H100.", "HSE06 relaxation of the perfect supercell, and band edges in the primitive cell, in our DFT code (168 atoms): 20 s on one H200.", "HSE06 electron–phonon couplings with the band edges in our DFT code (167 atoms): 123 s on one H100.", "DD-r²SCAN in our DFT code: both charges' relaxations, the points of both curves, and the searches for lower electronic states (167 atoms): 481 s on one H100.", "DD-r²SCAN relaxation of the perfect supercell, and band edges in the primitive cell, in our DFT code (168 atoms): 27 s on one H200.", "HISS in our DFT code: both charges' relaxations, the points of both curves, and the searches for lower electronic states (167 atoms): 468 s on one H100.", "HISS relaxation of the perfect supercell, and band edges in the primitive cell, in our DFT code (168 atoms): 41 s on one H200.", "r²SCAN in our DFT code: both charges' relaxations, the points of both curves, and the searches for lower electronic states (167 atoms): 1,764 s on 32 vCPUs (AMD EPYC 9755).", "r²SCAN relaxation of the perfect supercell, and band edges in the primitive cell, in our DFT code (168 atoms): 18 s on 32 vCPUs (AMD EPYC)."]}